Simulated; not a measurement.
{"formula": "Y3BSe6", "space_group": "Cmc2_1", "property": "effective masses", "method": {"name": "r²SCAN+rVV10 without spin–orbit coupling or phonons, as the bare bands' conductivity masses, averaged over each edge's carriers at 300 K", "program": "The DFT code and BoltzTraP2 26.3.1", "known_error": "In our tests against HSE06 with spin–orbit coupling, r²SCAN's mean masses were 8% off for the electrons of 12 semiconductors and 13% off for the holes of nine, which were mostly too light."}, "notes": ["A carrier's mass is the harmonic mean over directions.", "The distance to the next band is the least at one k-point, among the states within 0.1 eV of the edge.", "Coordinates of k are in the reciprocal axes of the conventional cell.", "The remaining notes are on the crystal's structure and ground state.", "The gap in r²SCAN+rVV10 is typically 20 to 30% too narrow, by our tests."], "structure": {"cell": {"a": 11.049, "b": 13.554, "c": 6.511}, "sites": [["Y", "4a", 0, 0.0985, 0], ["Y", "8b", 0.1815, 0.4001, 0.1093], ["B", "4a", 0, 0.3023, 0.6545], ["Se", "4a", 0, 0.2891, 0.3366], ["Se", "4a", 0, 0.4474, 0.773], ["Se", "8b", 0.1524, 0.2412, 0.7956], ["Se", "8b", 0.163, 0.0363, 0.3042]], "relaxed_in": "r²SCAN+rVV10", "starting_structure": "a calculated one from the Alexandria database"}, "values": {"electron_mass_mₑ": 0.79, "electron_masses_by_direction_mₑ": {"along a": 0.37, "along b": 1.6, "along c": 2.1}, "electron_density_of_states_mass_mₑ": 1.6, "effective_density_of_conduction_states_at_300_K_per_cm3": 4.9e+19, "conduction_bottom_at": "near k = (0, 1, 0.17)", "distance_to_the_next_conduction_band_eV": 0.05, "hole_mass_mₑ": 0.88, "hole_masses_by_direction_mₑ": {"along a": 0.61, "along c": 1.1, "along b": 1.2}, "hole_density_of_states_mass_mₑ": 2.1, "effective_density_of_valence_states_at_300_K_per_cm3": 7.7e+19, "valence_top_at": "Γ", "distance_to_the_next_valence_band_eV": 0.0}, "ground_state": {"method": "r²SCAN+rVV10", "program": "dft", "energy_above_hull_meV_per_atom": 71, "magnetic_order": "none"}, "run_times": {"this_property": ["r²SCAN+rVV10 single point with band energies, 6 runs (20 atoms, 24 k-points): from 17 s (bands at 27 k-points) to 2.2 min (bands at 320 k-points) on 16 vCPUs (AMD EPYC), summing to 8.8 min.", "r²SCAN+rVV10 single point with band energies (20 atoms, 24 k-points, bands at 2 k-points): 22 s on 4 vCPUs (AMD EPYC).", "BoltzTraP2, band interpolation and Boltzmann transport (20 atoms, 7 bands, 670 irreducible k-points): 13 s on 4 vCPUs (AMD EPYC).", "Together these used 2.4 vCPU-hours."]}}